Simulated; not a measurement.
{"formula": "Zr3In", "space_group": "Pm-3m", "property": "plasma frequency and Fermi velocity", "method": {"name": "r²SCAN", "program": "The DFT code and BoltzTraP2 26.3.1", "known_error": "In our tests on 28 metals, its plasma frequencies missed the measured ones by 13% in the median and were mostly too high, most of all in the magnets Fe and FeSn, at 1.7 and 2.6 times the measured."}, "notes": ["BoltzTraP2 interpolated the bands from 110 irreducible k-points. The sums over the Fermi surface are at 300 K, without spin–orbit coupling. The plasma frequency is Drude's, unscreened. All electrons are taken to have one mean free path λ, which isn't calculated. Correlations that make electrons heavier are left out."], "caution": "The crystal's structure or ground state is in some doubt; see the notes after the results.", "values": {"plasma_frequency_eV": 3.81, "rms_fermi_velocity_1e5_m_per_s": 4.28, "resistivity_times_mean_free_path_1e-16_ohm_m2": 14.8}, "structure": {"cell": {"a": 4.465}, "sites": [["Zr", "3c", 0, 0.5, 0.5], ["In", "1a", 0, 0, 0]], "relaxed_in": "r²SCAN", "starting_structure": "a measured one from the Crystallography Open Database"}, "ground_state": {"method": "r²SCAN", "program": "dft", "energy_above_hull_meV_per_atom": 0, "magnetic_order": "none"}, "notes_on_the_results": {"notes": ["The remaining notes are on the crystal's structure and ground state.", "Learned potentials relaxed some other structures of this formula and put them higher, and DFT didn't calculate them, so one may still be lower."]}, "run_times": {"this_property": ["r²SCAN single point with band energies, 3 runs (4 atoms, 500 k-points): from 2 s (bands at 44 k-points) to 7 s (bands at 320 k-points) on 4 vCPUs (AMD EPYC), summing to 12 s.", "BoltzTraP2, band interpolation and Boltzmann transport, 2 runs (4 atoms, 5 bands): 4 s (44 irreducible k-points) and 4 s (110 irreducible k-points) on 4 vCPUs (Intel Xeon).", "Together these used 80 vCPU-seconds."]}}